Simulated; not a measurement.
{"formula": "La2AgIrO6", "space_group": "R-3", "property": "band gap and magnetic moments under pressure", "method": {"name": "r²SCAN, from cells of slightly less and more volume with the shape and atoms relaxed, at 0 K", "program": "dft", "known_error": "In our tests of r²SCAN on nine mostly stiff crystals without moments, the gap's dE/d ln V was on average 1.0 eV from the measured one and its dE/dP 7 meV per GPa, though a soft crystal's error per GPa can be many times that, and those tests say nothing of a magnet's slopes."}, "notes": ["The values leave out spin–orbit coupling.", "The remaining notes are on the crystal's structure and ground state.", "The ground state's two gaps alone don't show whether spin–orbit coupling has inverted the bands.", "With spin–orbit coupling a gap in r²SCAN is usually too narrow, unless the bands are inverted, so it needn't be nearer the real one than the gap without.", "The magnetic orders were compared without spin–orbit coupling, which is strong on Ir, and can change which is lowest.", "r²SCAN can choose the wrong magnetic order, or give one to a crystal that really has none."], "caution": "Some of these results are doubtful; see the notes after them.", "values": {"gap_slope_with_pressure_meV_per_GPa": null, "gap_slope_with_log_volume_eV": null, "least_direct_gap_slope_with_log_volume_eV": null, "log_moment_slope_with_log_volume": null, "hydrostatic_bulk_modulus_GPa": null}, "structure": {"cell": {"a": 6.017, "c": 13.226}, "sites": [["Ag", "3a", 0, 0, 0], ["La", "6c", 0, 0, 0.2594], ["Ir", "3b", 0, 0, 0.5], ["O", "18f", 0.0348, 0.288, 0.5832]], "relaxed_in": "r²SCAN", "starting_structure": "a calculated one from the Alexandria database"}, "ground_state": {"method": "r²SCAN", "program": "dft", "energy_above_hull_meV_per_atom": 62, "band_gap_eV": 0.19, "band_gap_with_spin_orbit_eV": 0.08, "magnetic_order": "antiferromagnetic"}, "notes_on_the_results": {"notes": ["Under pressure the cell's shape doesn't follow smoothly, so the numbers that follow may be far off, and don't count as results. With 1% less and more volume (steps of 0.01 in ln V), and the shape and atoms relaxed, in the same magnetic order, the pressure changes by +1.09 and −0.98 GPa, which is a bulk modulus of 104 GPa. Each 1% of volume changes a by 0.23% and c by 0.55%. The r²SCAN gap changes by +19 meV when squeezed and by −18 meV when stretched, so dE/d ln V is −1.87 eV and dE/dP is 18.0 meV per GPa. The least direct gap changes by +23 meV when squeezed and by −22 meV when stretched, so its dE/d ln V is −2.20 eV and its dE/dP is 21.3 meV per GPa. The integral of the spin density's size, which is 0.19 μB per atom, changes by −0.62% when squeezed and by +0.57% when stretched, so d ln m/d ln V is 0.59.", "Its elastic constants didn't settle whether the structure is mechanically stable, and these results are for it with its symmetry kept.", "The remaining notes are on the crystal's structure and ground state.", "Without a U, the gap in r²SCAN of a compound with moments on an open d shell can be several times too narrow."]}, "run_times": {"this_property": ["r²SCAN relaxation in a fixed cell, 11 runs (20 atoms, 126 k-points, spin-polarised): from 39 s (2 steps) to 87 s (5 steps) on 16 vCPUs (AMD EPYC), summing to 12 min.", "r²SCAN single point with band energies, 3 runs (20 atoms, 126 k-points, bands at 277 k-points, spin-polarised): 59 to 66 s each on 16 vCPUs (AMD EPYC), summing to 3.1 min.", "Together these used 3.9 vCPU-hours."]}}